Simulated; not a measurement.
{"material": "amorphous SiO₂/largely crystalline HfO₂ with an oxide layer of 50% Ge and 50% Pm", "family": "dipole layers between amorphous silica and largely crystalline hafnia", "design": {"dopant": "Pm", "codopant": "Ge", "share": 50}, "added_cations_1e14_per_cm2": {"Ge": 3.63, "Pm": 3.63}, "method": "Learned potentials made this structure. NEP89 quenched the two films, and PET-MAD relaxed them, and then, with every mass set to 25 u, melted the middle of the stack at 5000 K, held it at 3200 K for 4.5 ps, cooled it to 1400 K in 9 ps and then to 100 K, and relaxed it. r²SCAN in our DFT code at 500 eV (PAW, Γ point, dipole correction) then relaxed it for up to 12 steps, towards 0.12 eV/Å. Atoms tagged 0 stayed where the potentials put them, and those tagged 2 moved as one body. The undoped stacks' and crystalline oxides' values were calculated beforehand in our DFT code, with the same PAW files. A threshold shift is the vacuum step of a blank, which is the same stack with a layer of HfO₂, less this stack's. The learned potential is poor for open 4f shells, so it melted La in place of Pm, and only the DFT relaxation tells the two apart. There Pm is trivalent, with its 4f electrons held in the core, so their levels are left out of the gap.", "check_against_measurements": "This method missed its check: for six elements, differences between mean shifts were 0.32 V off, where 0.25 was allowed and predicting no change gives 0.44. That supports a large change's direction, and not its size. The other quantities are unchecked. No measured shift was compared for Ge. No measured shift was compared for Pm.", "limits": "There is no silicon channel, gate metal or fixed charge, and the layer was put at the interface by hand. The potentials have no explicit long-range electrostatics. PET-MAD's energies favour large dipoles more than r²SCAN's do, so it probably exaggerates differences between layers. The slab's free faces can set its gap. The melt's height is fixed by an assumed volume for each oxide, which the added thickness mostly repeats.", "note": "This is one small glass. Its step scatters from glass to glass by 0.6 to 1.2 V, depending on the layer, so only the mean of many is a prediction. A state's shares are as our DFT code divides it among the atoms, and another division would give other shares.", "caution": "Some of these results are doubtful; see the notes after them.", "zero_of_the_shifts": "The blank only adds HfO₂ to HfO₂, which should shift nothing, yet its vacuum step lies 0.26 ± 0.05 V from that of the stack with no layer, for an unknown cause. So the zero of these shifts is unsure by about that much, and those from the blank were mostly more negative than the measured ones. This layer's mean shift is negative from the blank and positive from the stack with no layer, so the calculation doesn't show which way it moves a threshold.", "threshold_shift_of_all_cells_V": {"mean": -0.233, "standard_error": 0.072, "cells": 126, "mean_from_the_stack_with_no_layer": 0.036}, "r2SCAN": {"vacuum_step_hafnia_less_silica_eV": -1.743, "slab_gap_eV": 3.657, "highest_filled_state_shares": {"O": 0.95, "Si": 0.02, "Hf": 0.0, "Ge": 0.01, "Pm": 0.02}, "lowest_empty_state_shares": {"O": 0.61, "Si": 0.02, "Hf": 0.1, "Ge": 0.23, "Pm": 0.03}, "threshold_shift_V": 0.183, "largest_force_left_eV_per_angstrom": 0.097, "dopants": {"Ge": {"effective_coordination_number": 3.91, "oxygen_bond_angstrom": 1.756, "share_of_its_oxygens_on_Si": 0.31, "share_of_its_oxygens_on_Hf": 0.31}, "Pm": {"effective_coordination_number": 5.13, "oxygen_bond_angstrom": 2.364, "share_of_its_oxygens_on_Si": 0.53, "share_of_its_oxygens_on_Hf": 0.37}}, "Si_O_Si_bridges": 40, "oxygens_on_one_Si": 16, "O_O_bonds": 0}, "structure_from_the_learned_potentials": {"cell_angstrom": [10.5, 10.5, 29.0], "elements": "O O Si O O O O Si Si O O Si O O O Si O O Si Si Si O O Si O O O Si O O Si Si O O O O O Si Si O O O Si Si O O Si O O Si O O O O O O O O O Si O Si Si O O O O Si Si O O Si O Hf O Hf O Hf Hf O O Hf Hf O O O O Hf O O O O O O O Hf O Hf O Hf O Hf O O Hf O O Hf O O O Hf O Hf O O O O O Hf O O O Hf O O O O Hf Hf O Hf Hf Hf O O O Hf O O O O O Hf Ge O O Ge O O O O Pm Ge O O Pm Pm Ge O O O O O O Pm", "tags": "0111010001010011100100100000110011000100101011101110101000011010111101111122111211212222112221121111121221112222222211111211121212211212222112221111111111111111111111", "positions_angstrom": [[2.293, 9.936, 7.055], [10.318, 0.81, 11.035], [5.526, 9.54, 11.916], [2.342, 7.067, 12.754], [10.026, 10.475, 7.26], [2.601, 9.296, 14.075], [7.614, 9.796, 5.951], [3.198, 8.731, 6.46], [0.568, 2.601, 8.528], [6.121, 3.426, 12.331], [9.346, 1.275, 5.163], [6.338, 2.706, 17.576], [1.461, 1.271, 8.536], [9.196, 4.045, 5.294], [8.155, 4.999, 12.615], [6.638, 6.031, 9.648], [5.41, 6.289, 10.62], [6.15, 9.936, 8.107], [1.002, 10.329, 7.954], [7.488, 3.937, 11.563], [3.392, 6.002, 7.336], [3.493, 7.612, 7.613], [7.997, 6.371, 15.15], [0.441, 7.893, 5.66], [5.853, 1.203, 6.145], [0.282, 7.858, 7.302], [1.754, 5.787, 7.403], [6.083, 5.442, 6.602], [9.284, 9.066, 10.71], [8.486, 2.663, 11.561], [0.398, 6.431, 8.112], [9.341, 2.633, 6.084], [5.539, 0.055, 10.609], [2.833, 5.039, 10.951], [2.081, 8.043, 5.388], [0.166, 2.857, 6.986], [4.703, 9.292, 5.978], [2.44, 4.924, 9.435], [6.062, 10.117, 6.49], [10.09, 9.16, 5.079], [7.464, 3.766, 14.744], [6.029, 2.026, 8.606], [1.642, 8.883, 15.371], [9.2, 10.286, 5.855], [0.897, 9.45, 9.307], [1.544, 3.654, 9.178], [0.223, 9.758, 10.74], [9.614, 5.577, 7.516], [1.343, 9.318, 11.82], [8.331, 5.06, 14.277], [9.687, 2.615, 9.33], [6.267, 6.156, 8.045], [4.079, 8.678, 11.837], [4.55, 5.86, 6.135], [4.809, 2.366, 14.412], [10.116, 6.56, 5.148], [7.469, 5.895, 5.829], [5.995, 3.833, 6.606], [8.076, 2.392, 7.063], [6.373, 0.554, 9.302], [3.399, 3.654, 16.306], [9.087, 5.544, 5.94], [9.062, 1.648, 10.444], [3.85, 4.76, 8.306], [0.97, 6.151, 9.611], [0.76, 7.572, 15.117], [6.882, 8.598, 11.882], [2.607, 8.637, 12.559], [6.465, 2.39, 7.088], [7.238, 4.528, 10.093], [7.88, 7.03, 10.018], [8.304, 7.933, 11.32], [6.332, 5.184, 20.085], [8.104, 0.987, 19.88], [4.633, 0.526, 21.912], [8.125, 1.788, 23.491], [5.338, 10.235, 13.336], [0.995, 5.914, 19.64], [2.944, 3.346, 18.5], [6.371, 2.939, 23.92], [2.63, 7.162, 19.751], [6.402, 9.006, 18.295], [9.871, 4.374, 22.388], [10.025, 1.895, 19.535], [4.632, 5.776, 21.906], [9.878, 0.498, 23.865], [1.122, 0.532, 21.907], [4.627, 7.036, 23.488], [0.624, 10.191, 15.692], [4.898, 7.676, 18.724], [9.881, 8.189, 23.918], [8.128, 8.504, 22.104], [4.63, 8.503, 22.099], [6.362, 9.897, 20.197], [9.897, 7.112, 20.157], [4.626, 1.788, 23.491], [6.415, 1.899, 20.36], [4.478, 6.038, 19.816], [6.399, 9.264, 16.321], [9.765, 6.625, 16.181], [8.181, 10.242, 18.281], [1.123, 1.789, 23.49], [1.886, 1.571, 17.791], [1.122, 3.256, 22.098], [1.124, 7.039, 23.484], [2.944, 9.926, 20.26], [7.749, 7.616, 18.903], [9.752, 3.415, 18.176], [6.382, 0.498, 23.862], [4.625, 3.25, 22.096], [2.874, 5.746, 23.85], [9.878, 9.626, 22.391], [8.121, 5.782, 21.907], [2.874, 4.369, 22.386], [8.122, 3.255, 22.1], [1.116, 5.779, 21.904], [4.898, 2.52, 18.41], [2.91, 4.628, 20.199], [4.573, 10.204, 18.224], [9.748, 8.575, 18.708], [3.988, 5.229, 18.021], [2.875, 8.186, 23.916], [2.869, 1.96, 19.993], [4.746, 0.946, 19.894], [9.801, 4.522, 20.16], [6.376, 5.747, 23.864], [0.508, 6.984, 17.931], [6.375, 8.188, 23.921], [3.036, 8.776, 18.561], [6.381, 9.622, 22.393], [8.133, 0.531, 21.909], [1.172, 0.66, 19.791], [8.223, 5.864, 19.726], [6.374, 4.373, 22.39], [8.946, 5.236, 17.79], [9.873, 2.94, 23.918], [2.875, 0.497, 23.858], [8.127, 7.036, 23.492], [2.874, 2.938, 23.916], [9.178, 8.418, 16.726], [9.834, 9.968, 20.304], [1.127, 8.506, 22.094], [9.872, 5.748, 23.86], [2.878, 9.622, 22.391], [4.728, 4.935, 16.427], [2.273, 1.631, 14.979], [2.584, 4.173, 13.476], [6.515, 2.559, 13.878], [6.397, 1.498, 16.527], [4.743, 5.752, 14.964], [7.473, 1.156, 13.987], [6.215, 4.212, 16.983], [4.363, 5.75, 12.513], [1.085, 1.312, 16.248], [7.799, 2.646, 18.365], [9.316, 7.211, 12.346], [8.304, 0.071, 15.813], [0.523, 5.744, 12.463], [3.191, 3.106, 14.622], [7.906, 0.72, 9.815], [9.965, 5.029, 14.566], [1.08, 9.591, 18.512], [2.803, 8.862, 16.518], [10.072, 2.154, 16.5], [1.126, 4.268, 18.258], [4.667, 10.479, 15.437]]}, "structure_after_r2SCAN": {"cell_angstrom": [10.5, 10.5, 29.0], "elements": "O O Si O O O O Si Si O O Si O O O Si O O Si Si Si O O Si O O O Si O O Si Si O O O O O Si Si O O O Si Si O O Si O O Si O O O O O O O O O Si O Si Si O O O O Si Si O O Si O Hf O Hf O Hf Hf O O Hf Hf O O O O Hf O O O O O O O Hf O Hf O Hf O Hf O O Hf O O Hf O O O Hf O Hf O O O O O Hf O O O Hf O O O O Hf Hf O Hf Hf Hf O O O Hf O O O O O Hf Ge O O Ge O O O O Pm Ge O O Pm Pm Ge O O O O O O Pm", "tags": "0111010001010011100100100000110011000100101011101110101000011010111101111122111211212222112221121111121221112222222211111211121212211212222112221111111111111111111111", "positions_angstrom": [[2.293, 9.936, 7.055], [10.289, 0.782, 11.03], [5.56, 9.518, 11.867], [2.393, 7.088, 12.696], [10.026, 10.475, 7.26], [2.62, 9.39, 13.931], [7.614, 9.796, 5.951], [3.198, 8.731, 6.46], [0.568, 2.601, 8.528], [6.074, 3.552, 12.277], [9.346, 1.275, 5.163], [6.216, 2.828, 17.339], [1.461, 1.271, 8.536], [9.196, 4.045, 5.294], [8.257, 4.964, 12.438], [6.668, 6.009, 9.628], [5.483, 6.256, 10.645], [6.15, 9.936, 8.107], [1.002, 10.329, 7.954], [7.465, 3.922, 11.46], [3.392, 6.002, 7.336], [3.493, 7.612, 7.613], [7.992, 6.409, 14.908], [0.441, 7.893, 5.66], [5.853, 1.203, 6.145], [0.282, 7.858, 7.302], [1.754, 5.787, 7.403], [6.083, 5.442, 6.602], [9.289, 9.039, 10.631], [8.345, 2.566, 11.498], [0.398, 6.431, 8.112], [9.341, 2.633, 6.084], [5.586, 0.087, 10.609], [2.805, 5.084, 10.914], [2.081, 8.043, 5.388], [0.166, 2.857, 6.986], [4.703, 9.292, 5.978], [2.431, 4.926, 9.406], [6.062, 10.117, 6.49], [10.09, 9.16, 5.079], [7.519, 3.793, 14.604], [6.029, 2.026, 8.606], [1.586, 9.006, 15.174], [9.2, 10.286, 5.855], [0.918, 9.437, 9.286], [1.55, 3.65, 9.165], [0.214, 9.742, 10.702], [9.614, 5.577, 7.516], [1.342, 9.29, 11.756], [8.385, 5.078, 14.091], [9.705, 2.628, 9.359], [6.267, 6.156, 8.045], [4.103, 8.676, 11.711], [4.55, 5.86, 6.135], [4.748, 2.375, 14.268], [10.116, 6.56, 5.148], [7.469, 5.895, 5.829], [5.995, 3.833, 6.606], [8.076, 2.392, 7.063], [6.389, 0.555, 9.282], [3.294, 3.77, 16.08], [9.087, 5.544, 5.94], [9.04, 1.61, 10.404], [3.85, 4.76, 8.306], [0.938, 6.144, 9.612], [0.738, 7.676, 14.927], [6.921, 8.589, 11.825], [2.646, 8.652, 12.453], [6.465, 2.39, 7.088], [7.252, 4.486, 9.976], [7.921, 6.993, 9.978], [8.337, 7.905, 11.271], [6.198, 5.323, 19.864], [7.975, 1.137, 19.64], [4.491, 0.698, 21.674], [7.983, 1.96, 23.253], [5.332, 10.164, 13.296], [0.868, 6.037, 19.402], [2.81, 3.482, 18.249], [6.229, 3.111, 23.682], [2.5, 7.298, 19.542], [6.276, 9.137, 18.09], [9.729, 4.546, 22.15], [9.897, 2.047, 19.303], [4.49, 5.948, 21.668], [9.736, 0.669, 23.627], [0.979, 0.703, 21.669], [4.485, 7.207, 23.25], [0.52, 10.277, 15.455], [4.772, 7.815, 18.525], [9.738, 8.361, 23.68], [7.986, 8.676, 21.866], [4.487, 8.675, 21.861], [6.239, 10.057, 19.973], [9.766, 7.244, 19.916], [4.483, 1.96, 23.253], [6.281, 2.048, 20.111], [4.341, 6.172, 19.577], [6.303, 9.373, 16.13], [9.718, 6.746, 15.958], [8.062, 10.378, 18.047], [0.98, 1.961, 23.251], [1.754, 1.703, 17.555], [0.98, 3.427, 21.86], [0.982, 7.211, 23.246], [2.814, 10.087, 20.035], [7.627, 7.753, 18.679], [9.627, 3.534, 17.921], [6.239, 0.67, 23.624], [4.482, 3.422, 21.858], [2.732, 5.918, 23.612], [9.735, 9.798, 22.153], [7.978, 5.953, 21.669], [2.731, 4.541, 22.147], [7.98, 3.426, 21.862], [0.974, 5.951, 21.666], [4.77, 2.653, 18.164], [2.769, 4.771, 19.957], [4.452, 10.339, 18.0], [9.629, 8.709, 18.481], [3.864, 5.366, 17.781], [2.733, 8.358, 23.678], [2.732, 2.115, 19.758], [4.607, 1.106, 19.653], [9.67, 4.662, 19.933], [6.233, 5.918, 23.626], [0.428, 7.128, 17.716], [6.233, 8.36, 23.683], [2.912, 8.912, 18.371], [6.238, 9.793, 22.155], [7.991, 0.703, 21.671], [1.04, 0.821, 19.552], [8.091, 5.994, 19.475], [6.231, 4.545, 22.152], [8.854, 5.379, 17.569], [9.73, 3.112, 23.68], [2.733, 0.669, 23.62], [7.984, 7.208, 23.254], [2.732, 3.11, 23.678], [9.086, 8.534, 16.489], [9.688, 10.12, 20.07], [0.985, 8.678, 21.856], [9.729, 5.919, 23.622], [2.736, 9.794, 22.153], [4.608, 5.062, 16.193], [2.181, 1.683, 14.779], [2.554, 4.241, 13.311], [6.488, 2.611, 13.784], [6.296, 1.582, 16.332], [4.67, 5.926, 14.762], [7.411, 1.185, 13.842], [6.092, 4.321, 16.718], [4.311, 5.752, 12.422], [0.953, 1.399, 16.018], [7.672, 2.799, 18.139], [9.368, 7.214, 12.297], [8.184, 0.146, 15.669], [0.605, 5.799, 12.376], [3.13, 3.128, 14.427], [7.952, 0.665, 9.694], [10.013, 5.086, 14.412], [0.952, 9.743, 18.297], [2.724, 9.035, 16.341], [9.915, 2.195, 16.281], [0.992, 4.396, 18.009], [4.588, 10.564, 15.29]]}, "notes_on_the_results": {"known_limit": "Where our DFT code holds a lanthanide's 4f shell in the core, it uses pslibrary's PAW files with an added f projector. That projector was set by agreement with VASP, so a repeat in VASP isn't wholly independent. "}, "run_times": ["melt and quench of 2 cells with the learned potential PET-MAD, 64 runs (166 atoms): 2,229 to 7,440 s each on 4 vCPUs (AMD EPYC, Intel Xeon).", "r²SCAN relaxation in our DFT code, 127 runs (166 atoms): 146 to 2,264 s each on 16 vCPUs (AMD EPYC, Intel Xeon).", "HSE06 single point in our DFT code, 4 runs (166 atoms): 524 to 1,050 s each on 16 vCPUs (AMD EPYC, Intel Xeon)."]}